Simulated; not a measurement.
{"film": "amorphous ZnSnO₃", "gas": "O₂", "method": "Plane-wave PAW DFT in VASP 6.6.1, at Γ, in fixed periodic cells with one neutral molecule or atom of the gas. The learned potential PET-MAD-S 1.6, with D3, proposed the sites and paths, and chose the optimiser's steps. It knows no spin, so it was shown N₂ in place of O₂. The search can therefore miss places where O₂ takes an electron from the film or reacts with it. Any structure here was then relaxed on r²SCAN+rVV10's own forces, with a cutoff of 400 eV and VASP's standard PAW datasets for most non-metals. Those settings also gave the vibrations, and leave multiple bonds such as N₂'s about 1% too long. Energies are single points at those structures, with more accurate datasets and a cutoff of 600 eV, in r²SCAN+rVV10, rev-vdW-DF2, PBE0-D3(BJ) and r²SCAN. The last lacks long-range dispersion, and any of them may prefer another site or path than the first's. O₂ is held in its triplet. Energies have no zero-point or thermal term, unless they say so.", "cells": "The film is modelled by 6 periodic cells, with no surface, which were chosen from 8 for a low energy and a wide gap. First the learned potential PET-MAD-S 1.6 quenched them from the melt at a median of about 60 K/ps, with springs to keep hot anions from pairing. r²SCAN, in an earlier build of our DFT code, then aged each by keeping whichever of over 100 local disturbances lowered it, and r²SCAN+rVV10 relaxed it to zero stress. This case tried 5 of them, with their atoms relaxed again in VASP.", "check_against_measurements": "This case has no verdict of its own. r²SCAN+rVV10's medians, with zero-point energy, were compared with measurements by marks that were set beforehand. Plain, melt-quenched amorphous SiO₂ passes, against silica glass. For He, Ne, H₂, O₂, Ar and N₂ the barriers to diffusion are off by 0.11 eV (14%) on average, and the permeabilities, at 200 to 1,000 °C, by a factor of 5. With Kr too, the permeabilities' activation energies are off by 0.16 eV (19%). Ar's barriers are too high, and O₂'s and N₂'s too low. SiO₂ of ordinary density that was built by bond switching is too open: its permeabilities are about 30 times too high, and their activation energies just miss their mark of 25%. A looser set of four barriers to diffusion, whose real films may differ from these cells, is off by 44%, and misses its mark of 35%. He's in amorphous ZrSiO₄ is within 1%, and water's is too low by under 10% in SiO₂ and by about a quarter in porous SiCOH, but H₂'s in hydrogenated carbon is six times too high. Against membranes that probably have pores or defects, with no mark, the activation energies of He and H₂ in SiC:H are six to eight times too high, and in the most methylated SiCOH, He's is about 20% too high and CO₂'s a third of the measured one. So a deposited film may pass a gas far more easily than these cells do.", "known_errors": "These are of the barrier to permeation in r²SCAN+rVV10, with percentages of the values' mean size. A case's cells scatter by 0.42 eV (37%) on average, as a standard deviation, so a median of five is itself rough. In cells of 22 films, nearly all of light elements, eight k-points or single points in a second code (our DFT code) each moved it by under 0.01 eV (under 1%) on average. Relaxing at the final settings moved it by 0.02 eV (1%), mostly through one cell that fell by a fifth. In the learned potential, eight copies of the cell with one molecule lowered it by 0.04 eV (3%) on average, and by up to 0.12 eV, in the 20 that converged. A harder search from another seed gave the same value, to 0.03 eV, in 24 of 28 cells, a lower one in two, a higher one in one, and no path in one. ", "film_alone": {"atoms_in_a_cell": {"O": 63, "Sn": 21, "Zn": 21}, "density_g_per_cm3": 6.34, "median_gap_at_Γ_eV": {"r²SCAN+rVV10": 1.23, "rev-vdW-DF2": 0.78, "PBE0-D3(BJ)": 3.14, "r²SCAN": 1.27}}, "definitions": "A cell's path is the lowest that was found on which the gas can go on without end, in any one direction, through the periodic film. A window is a narrow place between two voids, and a top is a maximum of the energy along a path. The barrier to permeation is the highest top's energy minus the free gas's, and is negative where the whole path lies below that. The barrier to diffusion is that top's energy minus the cell's lowest site's, for a gas that has come to equilibrium among the sites. The gas has to stay whole, with no new covalent bond, though it may bind to a metal's ion, and H₂O, NH₃, HF and H₂ to any cation. Nothing here includes pinholes, cracks, grain boundaries, pores wider than a cell or transport after a reaction, any of which can carry far more in a real film. The potential searched the windows, dropping any hop in which the gas reacts, and it alone shows that a path joins up. DFT converged those of its tops that could be the highest, and their rivals, and then relaxed to both sides of the highest. A ring is a loop of the film's bonds at that top. The gas is followed in straight lines from the top to the minima on both sides, and may cross the smallest ring well before or after the top, which counts only if that ring is still whole. A larger ring is also named if one was found around the gas at the top. A top's lowest vibration is taken for the one along the path, and is left out. The gas's vibrations are harmonic, with the film held. One whose force constant is negative or under 0.05 eV/Å² is listed as soft, and is raised to that wherever it's used. The film's strain energy is that of its atoms as they stand, with the gas taken away, minus the relaxed film's. Two of the film's atoms count as bonded up to 0.33 Å beyond their covalent radii's sum, but not a metal to a metal, Si or Ge, nor two cations that only share an edge. A bond is listed as broken or made only if their distance also changes by more than 0.5 Å.", "cells_with_a_value": 3, "doubts": ["Some of these results are doubtful; see the notes after them."], "median_barrier_to_permeation_eV": {"r²SCAN+rVV10": 3.09, "rev-vdW-DF2": 3.1, "PBE0-D3(BJ)": 3.84, "r²SCAN": 3.49}, "methods_with_dispersion_agree_on_that": {"on_the_sign": true, "spread_eV": 0.75, "as_a_percent_of_r²SCAN+rVV10's": 24}, "median_barrier_to_diffusion_eV": {"r²SCAN+rVV10": 1.86, "rev-vdW-DF2": 1.75, "PBE0-D3(BJ)": 2.01, "r²SCAN": 1.89}, "r²SCAN+rVV10's_medians_with_the_gas's_zero-point_energy_eV": {"permeation": 3.15, "diffusion": 1.87}, "rough_permeability": {"about": "By transition-state theory at each cell's highest top alone: (kT/h) × (q_top/q_gas) × exp(−E/kT) × L²/(3V) ÷ RT. E is the barrier to permeation with no zero-point energy, L the path's repeat and V the cell's volume. q_top is the partition function of the gas's vibrations there, less the lowest, and q_gas the free ideal gas's in a unit volume, both from the bottoms of their wells. Every method takes r²SCAN+rVV10's vibrations. For a dilute gas, the flux through a film is this times the difference in pressure, divided by the thickness. It leaves out other paths and tops, tunnelling, the film's own motion and any change in the film on heating. It's therefore uncertain by a power of ten at best, and by many where the barrier is high, the film is cold or the cells differ.", "median_log10_of_mol_per_m_s_Pa": {"25 °C": {"r²SCAN+rVV10": -68.9, "rev-vdW-DF2": -68.9, "PBE0-D3(BJ)": -81.2, "r²SCAN": -75.6}, "200 °C": {"r²SCAN+rVV10": -49.4, "rev-vdW-DF2": -49.2, "PBE0-D3(BJ)": -56.9, "r²SCAN": -53.6}, "400 °C": {"r²SCAN+rVV10": -39.4, "rev-vdW-DF2": -39.1, "PBE0-D3(BJ)": -44.6, "r²SCAN": -42.3}}, "r²SCAN+rVV10's_in_each_cell": {"25 °C": [-68.9, -70.0, -59.1], "200 °C": [-49.4, -49.8, -43.0], "400 °C": [-39.4, -39.6, -34.8]}}, "by_cell": {"cell 2": {"search": "The potential tried 70 windows and relaxed 139 hops among 73 sites, in 78,714 force calls. The path repeats after 10.8 Å. DFT was run at 4 of its 18 tops, and at 0 of rival paths. It found a dip beside the highest, and so searched on beyond that.", "highest_top": {"energy_above_the_free_gas_eV": {"r²SCAN+rVV10": 3.09, "rev-vdW-DF2": 3.1, "PBE0-D3(BJ)": 3.89, "r²SCAN": 3.49}, "r²SCAN+rVV10": {"it_is": "a converged saddle", "zero-point_energy_above_the_free_gas's_eV": 0.05, "gas's_wavenumbers_per_cm": [250, 280, 340, 410, 1230], "gas's_bonds_Å": [1.28], "nearest_contacts_Å": "O···O 2.13, O···Zn 2.18, O···O 2.24, O···Zn 2.30, O···O 2.36, O···Sn 2.45", "gas's_Bader_charge": -0.51, "gas's_share_of_its_free_spin": 0.72, "from_its_centre_to_the_untouched_film's_nearest_atom_Å": 1.87, "film's_largest_move_Å": "Zn 0.66", "film's_strain_energy_eV": 1.26, "film's_bonds_changed": {"broken": {"Zn–O": 1}, "made": {"Sn–O": 1, "Zn–O": 1}}, "gas's_atoms_from_its_centre_Å": "O -0.51 0.36 -0.14; O 0.51 -0.36 0.14", "film's_atoms_within_4_Å_of_that_centre": "O 0.77 2.06 -0.16; Zn -0.31 1.79 1.65; O 1.18 -1.28 -1.79; Zn 2.38 0.75 -0.08; Sn -1.80 -1.33 1.09; O -0.92 -0.04 2.40; O -1.81 -1.76 -0.92; Zn 0.96 -0.56 2.66; O -1.12 0.93 -2.51; O -0.23 -2.51 1.50; O -2.94 0.16 0.40; O 2.41 -1.22 1.24; Zn -2.54 0.04 -1.57; Sn 1.41 -2.78 0.34; Sn -0.04 2.67 -2.05; Sn 0.33 -0.27 -3.38; O 1.21 1.55 2.90; O 1.45 1.49 -2.83; O -1.62 3.11 1.62; O 3.73 -0.23 -1.17"}}, "barrier_to_diffusion_eV": {"r²SCAN+rVV10": 2.22, "rev-vdW-DF2": 1.89, "PBE0-D3(BJ)": 2.66, "r²SCAN": 2.25}, "the_step_across_that_top_in_r²SCAN+rVV10": {"gas's_move_Å": 1.1, "film's_largest_move_Å": 0.7, "top_above_the_minima_on_its_two_sides,_at_the_relaxations'_settings_eV": [0.14, 0.22]}}, "cell 3": {"search": "The potential tried 70 windows and relaxed 135 hops among 86 sites, in 66,980 force calls. The path repeats after 14.8 Å. DFT was run at 1 of its 16 tops, and at 3 of rival paths. It found a dip beside the highest, and so searched on beyond that.", "highest_top": {"energy_above_the_free_gas_eV": {"r²SCAN+rVV10": 3.17, "rev-vdW-DF2": 3.11, "PBE0-D3(BJ)": 3.84, "r²SCAN": 3.56}, "r²SCAN+rVV10": {"it_is": "a converged saddle", "zero-point_energy_above_the_free_gas's_eV": 0.06, "gas's_wavenumbers_per_cm": [220, 250, 330, 350, 1390], "gas's_bonds_Å": [1.249], "nearest_contacts_Å": "O···O 2.34, O···O 2.38, O···O 2.40, O···O 2.42, O···Sn 2.44, O···O 2.55", "gas's_Bader_charge": -0.3, "gas's_share_of_its_free_spin": 0.85, "from_its_centre_to_the_untouched_film's_nearest_atom_Å": 1.57, "film's_largest_move_Å": "O 0.77", "film's_strain_energy_eV": 1.47, "film's_bonds_changed": {"broken": {"Zn–O": 1, "Sn–O": 1}, "made": {"Zn–O": 1, "Sn–O": 1}}, "gas's_atoms_from_its_centre_Å": "O -0.34 0.48 0.21; O 0.34 -0.48 -0.21", "film's_atoms_within_4_Å_of_that_centre": "O 0.03 1.07 -2.03; O 2.16 0.76 0.69; O -0.34 -1.56 1.83; Sn 1.76 1.52 -1.22; O -2.33 -1.21 -0.06; Sn 1.47 -0.67 2.20; Sn -2.39 0.12 1.48; O -0.21 -2.45 -1.52; Sn -0.98 -2.76 0.30; O -1.04 1.12 2.58; O -2.63 1.73 0.19; Zn -0.26 -0.46 -3.14; Zn -1.45 2.41 -1.51; Zn -2.87 -0.70 -1.77; O 3.18 0.36 -2.06; O -2.73 1.24 -2.54; O 0.92 3.46 1.65; O 2.87 -2.43 -1.17"}}, "barrier_to_diffusion_eV": {"r²SCAN+rVV10": 1.86, "rev-vdW-DF2": 1.62, "PBE0-D3(BJ)": 2.01, "r²SCAN": 1.89}, "the_step_across_that_top_in_r²SCAN+rVV10": {"gas's_move_Å": 2.2, "film's_largest_move_Å": 0.5, "smallest_ring_found_that_the_gas_passes_through": "Sn₄ZnO₅", "top_above_the_minima_on_its_two_sides,_at_the_relaxations'_settings_eV": [0.41, 0.67]}}, "cell 4": {"search": "The potential tried 72 windows and relaxed 128 hops among 86 sites, in 74,055 force calls. The path repeats after 10.9 Å. DFT was run at 5 of its 12 tops, and at 5 of rival paths.", "highest_top": {"energy_above_the_free_gas_eV": {"r²SCAN+rVV10": 2.52, "rev-vdW-DF2": 2.63, "PBE0-D3(BJ)": 3.01, "r²SCAN": 2.9}, "r²SCAN+rVV10": {"it_is": "a converged saddle", "zero-point_energy_above_the_free_gas's_eV": 0.05, "gas's_wavenumbers_per_cm": [180, 210, 260, 300, 1520], "gas's_bonds_Å": [1.235], "nearest_contacts_Å": "O···O 2.28, O···O 2.41, O···O 2.44, O···O 2.46, O···O 2.48, O···Zn 2.50", "gas's_Bader_charge": -0.17, "gas's_share_of_its_free_spin": 0.92, "from_its_centre_to_the_untouched_film's_nearest_atom_Å": 1.33, "film's_largest_move_Å": "Zn 1.29", "film's_strain_energy_eV": 1.64, "part_of_that_which_stays_once_the_film_is_relaxed_without_the_gas_eV": 0.11, "film's_bonds_changed": {"broken": {"Zn–O": 3}, "made": {"Zn–O": 4, "Sn–O": 1}}, "gas's_atoms_from_its_centre_Å": "O 0.56 -0.12 0.23; O -0.56 0.12 -0.23", "film's_atoms_within_4_Å_of_that_centre": "O -0.63 -0.46 2.14; O 1.53 -1.71 -1.35; O 2.32 1.42 -0.49; Zn 0.94 -2.60 0.33; O -0.77 2.33 -1.35; O -1.35 -0.66 -2.37; Zn 0.90 2.76 -0.37; Zn 2.37 0.06 -1.82; Zn -2.11 0.78 2.10; O -0.84 -2.91 -0.68; O 0.68 2.49 1.81; Sn 0.67 0.81 3.03; Zn -1.75 -1.99 1.83; Sn -0.78 1.15 -2.99; O -2.71 2.02 0.79; Sn 0.02 -2.52 -2.46; O 1.29 1.02 -3.22; O -0.13 -3.14 1.82; O 2.70 0.59 2.53; O -3.61 -1.10 -0.76"}}, "barrier_to_diffusion_eV": {"r²SCAN+rVV10": 1.82, "rev-vdW-DF2": 1.75, "PBE0-D3(BJ)": 1.84, "r²SCAN": 1.83}, "the_step_across_that_top_in_r²SCAN+rVV10": {"gas's_move_Å": 2.0, "film's_largest_move_Å": 1.1, "smallest_ring_found_that_the_gas_passes_through": "Sn₂Zn₄O₆", "top_above_the_minima_on_its_two_sides,_at_the_relaxations'_settings_eV": [0.66, 0.12]}}}, "notes_on_the_results": {"doubts": ["There is no value in cells 1 and 5. The film's own relaxation didn't converge.", "At cell 2's highest top, the gas has taken 0.5 of an electron, so it's partly an ion, which semilocal functionals tend to favour.", "At cell 2's highest top, some of the gas's spin has passed to the film.", "In r²SCAN+rVV10 the gas stops in a dip beside cell 2's highest top, and the top beyond that dip wasn't found, so the value is only a lower bound for that path.", "In cell 2, r²SCAN+rVV10 confirmed no saddle at 1 of the path's tops, and slid well aside and below the proposal there, so the value may be too low.", "The search in cell 2 stopped at its limit, so a lower path is more likely to have been missed there.", "At cell 2's lowest site, the film's relaxation with the gas taken out failed, so that energy may include a settling of the film's own.", "At cell 3's highest top, the film's relaxation with the gas taken out failed, so that energy may include a settling of the film's own.", "The search in cell 3 stopped at its limit, so a lower path is more likely to have been missed there.", "At cell 3's lowest site, the film's relaxation with the gas taken out failed, so that energy may include a settling of the film's own.", "In cell 3, 2 of r²SCAN+rVV10's relaxations to a site didn't converge, so a lower site may have been missed.", "The search in cell 4 stopped at its limit, so a lower path is more likely to have been missed there.", "At cell 4's lowest site, the film's relaxation with the gas taken out failed, so that energy may include a settling of the film's own."]}, "run_times": ["r²SCAN+rVV10 relaxation and vibrations of the free gas, in VASP (2 atoms): 442 s on 16 vCPUs (AMD EPYC).", "single points in r²SCAN+rVV10, then rev-vdW-DF2, then r²SCAN, then PBE0-D3(BJ), in VASP, 9 runs (2 to 107 atoms): 340 to 24,963 s each on 16 vCPUs (AMD EPYC, Intel Xeon).", "a relaxation of the film alone, in VASP, with no result, 6 runs: 2,602 to 7,450 s each on 16 vCPUs (AMD EPYC, Intel Xeon).", "r²SCAN+rVV10 relaxation of the film alone, in VASP, 5 runs (105 atoms): 911 to 6,115 s each on 16 vCPUs (AMD EPYC, Intel Xeon).", "the search for sites and paths with the learned potential PET-MAD-S 1.6, 3 runs (107 atoms): 8,085 to 12,284 s each on 16 vCPUs (AMD EPYC, Intel Xeon).", "r²SCAN+rVV10 relaxation of the gas at a site, in VASP, 7 runs (107 atoms): 1,209 to 4,198 s each on 16 vCPUs (AMD EPYC).", "r²SCAN+rVV10 search for the saddle at a top, in VASP, 19 runs (107 atoms): 2,815 to 19,234 s each on 16 vCPUs (AMD EPYC, Intel Xeon).", "r²SCAN+rVV10 relaxations from both sides of the highest top, in VASP, 3 runs (107 atoms): 4,807 to 8,061 s each on 16 vCPUs (AMD EPYC, Intel Xeon).", "single points in VASP, with no result as it passed its time limit: 28,804 s on 16 vCPUs (AMD EPYC).", "single points in r²SCAN+rVV10, then rev-vdW-DF2, then r²SCAN, then PBE0-D3(BJ), in VASP (107 atoms): 9,230 s on 32 vCPUs (Intel Xeon).", "single points in r²SCAN+rVV10, in VASP, 6 runs (105 atoms): 751 to 2,486 s each on 16 vCPUs (AMD EPYC).", "r²SCAN+rVV10 vibrations of the gas in the held film, in VASP, 6 runs (107 atoms): 2,948 to 5,194 s each on 16 vCPUs (AMD EPYC, Intel Xeon).", "a search for the saddle at a top, in VASP, with no result as it passed its time limit, 2 runs: 28,804 s each on 16 vCPUs (AMD EPYC, Intel Xeon).", "r²SCAN+rVV10 search for the saddle at a top, in VASP, 2 runs (107 atoms): 1,647 to 27,824 s each on 32 vCPUs (AMD EPYC)."]}